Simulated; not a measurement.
{"material": "amorphous Y₄₇Al₃₁Hf₂₂ oxide", "nominal_atomic_percent": {"Al": 11.88, "Hf": 8.43, "O": 61.69, "Y": 18.01}, "how_its_cells_were_made": "The learned potential PET-MAD-S 1.6 cooled 6 melts of about 100 atoms (starting temperature 4100 to 4500 K) at 90 to 99 K/ps, with its pressure corrected to DFT's, to 45% of their starting temperature, and then to 300 K in a few ps. VASP, in r²SCAN+rVV10 without spin, then relaxed each glass's atoms and volume at 0 K. Springs kept the hot anions from pairing. So fast a quench leaves more disorder than a real glass has, and the composition may really crystallise or unmix.", "cells": 6, "density": {"method": "The volume that VASP's r²SCAN+rVV10 gave after the learned potential's quench.", "known_error": "It was 4% from the measured density (root mean square) in 45 oxide glasses and dense films.", "g_per_cm3": 5.68}, "thermal_conductivity": {"method": "Calculated by the harmonic theory of Allen and Feldman, in r²SCAN+rVV10 without spin, by our plane-wave PAW DFT code. That relaxed each cell's atoms again at its volume, to 0.003 eV/Å, and found its force constants by perturbation theory, at 500 eV and Γ. They were interpolated to 4×4×4 wavevectors, with the long-ranged forces of the Born charges. A mode's diffusivity sums its couplings to the others by the heat flux, and we gave that sum's delta function a Gaussian's standard deviation of 1.1 to 1.2 meV, which is four spacings of the lower half of the modes. The modes have Bose–Einstein statistics, and the structure is frozen at every temperature. Anharmonicity, the long free paths of sound waves, any electrons' heat and a film's interfaces are left out.", "known_error": "It usually reads low, and it failed its check on films. For about 55 bulk oxide glasses at room temperature, it gave a median 0.8 of the measured value, and 0.65 to 1.1 for eight in ten. About a quarter of those were measured as diffusivities, which we multiplied by our own heat capacities. For 19 oxide and nitride films the median was 0.8 too, but that range was 0.5 to 1.6, and it predicted the changes between one laboratory's films no better than assuming none. In–Zn and In–Ga–Zn oxides read 0.45 to 0.75, and no oxide of Hf or Zr could be checked. Other temperatures are nearly unchecked, and the cold values can be much lower still, as Si₃N₄'s was at 100 K.", "numerical_tests": "In tests on three to fourteen oxide cells each, other k-points, a higher cutoff or HSE06 moved the value at 300 K by under 2%. Twice the atoms moved Al₂O₃'s by 2%, and SiO₂'s by −1 ± 8%. VASP's force constants, with our own sum, agreed within 3% in two cells.", "cautions": ["Some of these results are doubtful; see the notes after them."], "at_300_k_w_per_m_k": 0.863, "its_standard_error_over_the_cells": 0.006, "by_cell_at_300_k_w_per_m_k": {"1": 0.865, "2": 0.851, "3": 0.855, "4": 0.855, "5": 0.892, "6": 0.86}, "thermal_diffusivity_at_300_k_mm2_per_s": 0.361, "by_temperature_w_per_m_k": {"100 K": 0.419, "150 K": 0.588, "200 K": 0.712, "250 K": 0.8, "300 K": 0.863, "400 K": 0.942, "500 K": 0.985, "600 K": 1.01}, "notes_on_the_results": {"cautions": ["In cells 4 and 5, some interpolated modes away from Γ are imaginary, and are left out."]}}, "minimum_thermal_conductivity": {"method": "Cahill and Pohl's formula, for comparison, with the speeds of sound from Voigt's averages of VASP's r²SCAN+rVV10 elastic constants. For those a learned potential proposed how the ions follow a strain.", "known_error": "For about 75 oxides and nitrides, the value at 300 K was a median 1.0 times the measured one, and 0.7 to 1.6 for eight in ten. Such cells' Young's moduli average about a fifth under the measured ones, so the speeds are probably a tenth low.", "longitudinal_and_transverse_speeds_km_per_s": [5.56, 2.91], "at_300_k_w_per_m_k": 1.0, "at_high_temperature_w_per_m_k": 1.2}, "thermodynamics": {"method": "Our harmonic sums over the same r²SCAN+rVV10 modes of our DFT code, at constant volume.", "known_error": "They weren't checked against measurements. They leave out anharmonicity, expansion, the glass transition and the configurational entropy.", "heat_capacity_j_per_g_k": {"100 K": 0.165, "150 K": 0.256, "200 K": 0.328, "250 K": 0.381, "300 K": 0.421, "400 K": 0.472, "500 K": 0.501, "600 K": 0.519}, "vibrational_entropy_at_300_k_j_per_k_and_mole_of_atoms": 18.8, "zero_point_energy_mev_per_atom": 70.6}, "vibrations": {"method": "Our sums over the same harmonic r²SCAN+rVV10 modes and Allen–Feldman diffusivities of our DFT code, with the cells pooled. A participation ratio is 1 where all atoms share a mode's energy equally.", "known_error": "They weren't checked against measurements. In four cells of various glasses, VASP's wavenumbers agreed within about 5 cm⁻¹ (root mean square). So small a cell describes the lowest band poorly, and overstates a localised mode's participation ratio.", "columns": ["per cent of the modes", "their mean diffusivity in mm²/s", "per cent of the conductivity at 300 K", "their mean participation ratio at Γ", "per cent of the infrared intensity at Γ, by the Born charges of every cell"], "by_wavenumber_per_cm": {"0 to 50": [1.2, 1.125, 5.2, 0.18, 0.2], "50 to 100": [6.1, 0.568, 12.8, 0.22, 0.9], "100 to 150": [9.1, 0.445, 14.7, 0.26, 1.7], "150 to 200": [8.6, 0.407, 12.3, 0.33, 3.4], "200 to 250": [8.4, 0.351, 10.0, 0.39, 6.1], "250 to 300": [8.3, 0.304, 8.1, 0.43, 9.6], "300 to 350": [7.7, 0.286, 6.7, 0.39, 12.4], "350 to 400": [7.7, 0.302, 6.6, 0.38, 11.5], "400 to 450": [7.4, 0.31, 6.1, 0.36, 10.6], "450 to 500": [6.8, 0.306, 5.1, 0.36, 8.5], "500 to 550": [5.6, 0.305, 3.8, 0.33, 7.2], "550 to 600": [4.8, 0.283, 2.8, 0.3, 5.6], "600 to 650": [4.0, 0.24, 1.8, 0.26, 5.2], "650 to 700": [4.1, 0.229, 1.5, 0.22, 4.7], "700 to 750": [3.7, 0.206, 1.1, 0.18, 3.8], "750 to 800": [2.9, 0.182, 0.7, 0.14, 3.8], "800 to 850": [2.1, 0.157, 0.4, 0.11, 2.6], "850 to 900": [1.2, 0.182, 0.2, 0.08, 1.9], "900 to 950": [0.2, 0.018, 0.0, 0.02, 0.3]}}, "dielectric_response": {"method": "Perturbation theory in r²SCAN+rVV10 by our DFT code, on a shifted 2×2×2 mesh, with the ions' part from the harmonic modes at Γ. One soft mode can dominate that part in a cell, so these are medians over every cell.", "known_error": "These weren't themselves checked against measurements. In 356 oxide cells both constants were a median 2% above those of a method in VASP, whose static constant erred by about 25% against measured oxides. That one was 1.6 to 1.8 times too high for five of nine films with much La or Zr, and only 0.4 to 0.6 of the four highest measured constants, those of Nb₂O₅, SrTa₂O₆, LaLuO₃ and a bismuth borate.", "electronic_dielectric_constant": 3.67, "static_dielectric_constant": 16.6, "mean_born_charges_e": {"Al": 2.78, "Hf": 4.64, "O": -2.26, "Y": 3.72}}, "run_times": ["r²SCAN+rVV10 relaxation, perturbation theory with a field and Allen–Feldman sums in our DFT code, 6 runs (99 to 102 atoms): 514 to 715 s each on 16 vCPUs (AMD EPYC)."]}